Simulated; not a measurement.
{"formula": "Ho2AlSi2", "space_group": "Immm", "property": "Bader charges", "method": {"name": "r²SCAN, with Bader's analysis of the density", "program": "our DFT code", "known_error": "In our tests on ten compounds of lanthanides with 4f in the core, our DFT code's charge on the lanthanide was 0.03 to 0.08 e higher than VASP's, and no other element's differed by more."}, "notes": ["A Bader charge is not an oxidation state: in a salt it's usually smaller, and in an alloy it also counts how the atoms share the space.", "Our own script averages the atoms' charges, and gives any maximum of the density on a bond between two like atoms of a non-metal or metalloid to those atoms.", "Electrons between the atoms, as in an electride, count as an atom's unless the density has a maximum there.", "The remaining notes are on the crystal's structure and ground state.", "Ho is calculated as trivalent, with its 4f electrons held in the core, so their moment and levels are left out. Its PAW file is pslibrary's, regenerated with an added f projector that was set by agreement with VASP."], "values": {"mean_charges_e": {"Ho": 1.41, "Al": 0.79, "Si": -1.8}, "mean_basin_volumes_Å3": {"Ho": 17.0, "Al": 14.6, "Si": 25.4}}, "structure": {"cell": {"a": 4.053, "b": 5.665, "c": 8.663}, "sites": [["Ho", "4i", 0, 0, 0.2894], ["Al", "2b", 0, 0.5, 0.5], ["Si", "4g", 0, 0.2898, 0]], "relaxed_in": "r²SCAN", "starting_structure": "a measured one from the Crystallography Open Database"}, "ground_state": {"method": "r²SCAN", "program": "our DFT code", "energy_above_hull_meV_per_atom": 0, "magnetic_order_without_4f_moments": "none"}, "run_times": {"this_property": ["Our DFT code, r²SCAN single point with Bader charges (5 atoms, 864 k-points): 15 s on 4 vCPUs (AMD EPYC)."]}}